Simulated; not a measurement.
{"formula": "Y2Cu2Ga3", "space_group": "Cmcm", "property": "orbital make-up of the electronic states", "method": {"name": "r²SCAN, with Löwdin's projections of the states", "program": "our DFT code", "known_error": "In our tests on 61 crystals, our DFT code and VASP agreed within 0.05 eV on a centre and 1 point on a share nine times in ten, but another choice of orbitals often changes a share by 10 to 60% of itself, and typically moves a centre by 0.1 eV, or by 0.3 for an early metal's d and 0.7 for a metal's p."}, "notes": ["Our DFT code projects the states on free atoms' orbitals, made orthogonal by Löwdin's method, and our own script averages over energy, so counts and shares are approximate.", "A shell's centre is the mean energy of the middle 80% of its filled states, over all its element's atoms, and its marks are the means around their 10% and 90% points. Its count includes its share of the bonds, so a formally empty shell has one too.", "Energies are from the Fermi level, and states are counted down to −12 eV, or −17 for Y 4d, Ga 4s and Ga 4p. A shell may have gaps between its marks, so its centre is a mean and needn't be a level. Weight in a distant band can pull a mark far out, and the centre too.", "Densities of states are of both spins, and are converged to about 5%, except beside narrow peaks and in dips. Those at the Fermi level are averaged over about 0.1 eV, so beside a steep edge they take in its tail.", "The rest of the states lies in shells that aren't named, such as most elements' outer s, or in no orbital, as between the atoms. Most metals' empty p shells aren't projected on, so their neighbours' counts and shares take in part of that weight.", "The d shell of Y is wide enough to take in part of the neighbours' states, so its weight in the filled states and at the Fermi level can be too high."], "values": {"filled_shells": {"Y 4d": {"electrons_per_atom": 2.1, "centre_eV": -2.11, "lower_mark_eV": -6.5, "upper_mark_eV": -0.2}, "Cu 3d": {"electrons_per_atom": 9.7, "centre_eV": -3.09, "lower_mark_eV": -3.8, "upper_mark_eV": -2.3}, "Ga 4s": {"electrons_per_atom": 1.1, "centre_eV": -6.56, "lower_mark_eV": -8.6, "upper_mark_eV": -2.4}, "Ga 4p": {"electrons_per_atom": 2.5, "centre_eV": -2.31, "lower_mark_eV": -5.9, "upper_mark_eV": -0.4}}, "states_at_the_fermi_level_per_eV_per_atom": 0.55, "mean_states_per_eV_per_atom_in_ranges_from_the_fermi_level": {"−1.5 to 0 eV": 0.6, "−0.3 to 0 eV": 0.65, "0 to 0.3 eV": 0.55, "0 to 1.5 eV": 0.32}, "shares_at_the_fermi_level_percent": {"Ga 4p": 41, "Y 4d": 41, "Cu 3d": 10, "Ga 4s": 2, "the rest": 6}, "states_at_the_fermi_level_per_eV_per_atom_of_its_element": {"Y 4d": 0.8, "Cu 3d": 0.19, "Ga 4s": 0.027, "Ga 4p": 0.53}}, "structure": {"cell": {"a": 4.2, "b": 18.048, "c": 6.865}, "sites": [["Y", "4c", 0, 0.0537, 0.25], ["Y", "4c", 0, 0.8401, 0.25], ["Cu", "8f", 0, 0.3104, 0.5646], ["Ga", "4c", 0, 0.2238, 0.25], ["Ga", "8f", 0, 0.4378, 0.0704]], "relaxed_in": "r²SCAN", "starting_structure": "a calculated one from the Alexandria database"}, "ground_state": {"method": "r²SCAN", "program": "our DFT code", "energy_above_hull_meV_per_atom": 34, "magnetic_order": "none"}, "notes_on_the_results": {"notes": ["Within 1.5 eV of the Fermi level the density of states, per eV and atom and averaged over about 0.1 eV, is highest (0.81) at −0.30 eV. Within 1.5 eV of the Fermi level it is lowest (0.12) at +1.15 eV."]}, "run_times": {"this_property": ["Our DFT code, r²SCAN single point with density of states (14 atoms, 405 k-points, 2,560-point k-mesh for the density of states): 79 s on 16 vCPUs (AMD EPYC)."]}}